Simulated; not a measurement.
{"formula": "TlFe3(CO3)4", "space_group": "C2", "property": "band gap", "method": {"name": "HSE06, without phonons or spin–orbit coupling, but for the values that name the coupling", "program": "dft", "known_error": "In our tests on 44 magnetic insulators of 3d metals, HSE06 missed the measured gap, mostly an edge of absorption, by 0.7 eV on average, and was usually too wide."}, "notes": ["Whether the gap is direct is judged in the zone of the magnetic cell, which is twice as large as the crystal's primitive cell and folds its bands.", "HSE06 can hold up moments and open a false gap in a compound that is really a metal, as many with one d electron or a mixed valence are.", "That is with the moments along c, and is only an estimate, since a magnet's band edges may be other states in the two methods.", "The remaining notes are on the crystal's structure and ground state.", "r²SCAN+U can choose the wrong magnetic order, or give one to a crystal that really has none.", "With a U, an order of the d orbitals can distort a crystal far more than it really does."], "caution": "The crystal's structure or ground state is in some doubt; see the notes after the results.", "structure": {"cell": {"a": 7.963, "b": 9.474, "c": 6.203, "beta": 108.3}, "sites": [["Tl", "2a", 0, 0, 0], ["Fe", "2a", 0, 0.442, 0], ["Fe", "4c", 0.227, 0.7579, 0.5465], ["C", "2b", 0, 0.0239, 0.5], ["C", "2b", 0, 0.4788, 0.5], ["C", "4c", 0.2207, 0.7166, 0.0423], ["O", "2b", 0, 0.6115, 0.5], ["O", "2b", 0, 0.8852, 0.5], ["O", "4c", 0.0495, 0.4073, 0.35], ["O", "4c", 0.1217, 0.0858, 0.4456], ["O", "4c", 0.176, 0.5865, 0.9952], ["O", "4c", 0.1913, 0.7824, 0.2013], ["O", "4c", 0.1977, 0.28, 0.0851]], "relaxed_in": "r²SCAN+U (U = 2.5 eV on Fe)", "starting_structure": "a calculated one from the Alexandria database"}, "values": {"band_gap_eV": 0.89, "gap_type": "direct", "least_direct_gap_eV": 0.89, "band_gap_with_spin_orbit_eV": 0.89, "sizes_of_the_largest_moments_within_atomic_spheres_μB": {"Fe": 4.05}}, "ground_state": {"method": "r²SCAN+U", "program": "dft", "energy_above_hull_meV_per_atom": 53, "band_gap_eV": 0.46, "band_gap_with_spin_orbit_eV": 0.46, "magnetic_order": "antiferromagnetic"}, "notes_on_the_results": {"notes": ["Spin–orbit coupling doesn't change the gap in r²SCAN+U on this structure, and so is taken not to change HSE06's.", "The coupling changes the ground state's gap by at most a third, and on average narrows its direct gaps by under a third of the least one, so the bands are taken not to be inverted by it.", "The remaining notes are on the crystal's structure and ground state.", "The crystal's relaxation began in space group R32 with 20 atoms in the primitive cell, and didn't keep that symmetry.", "The pattern of the opposed spins is in doubt, since the order that was lowest in rougher runs seems to lack a change of structure by which the ground state gained.", "Against the structure on which the magnetic orders were first compared, the lowest one's relaxation strains the crystal by up to 1.7% and shifts atoms by up to 0.18 Å.", "The ground state's band edges weren't searched for again with spin–orbit coupling, so its gap with that may be too wide."]}, "run_times": {"this_property": ["HSE06 single point with band energies, 2 runs (40 atoms, 18 k-points, bands at 4 k-points, spin-polarised): 1.7 to 2.0 min each on 16 vCPUs (AMD EPYC).", "PBEsol+U single point, 2 runs (40 atoms, 9 k-points, spin-polarised): 10 to 30 s each on 4 vCPUs (AMD EPYC).", "PBEsol+U search for the lowest filling of the orbitals (40 atoms, 9 k-points, spin-polarised, light settings): 2.3 min on 4 vCPUs (AMD EPYC).", "Together these used 71 vCPU-minutes."]}}